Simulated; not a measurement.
{"formula": "EuGa2", "space_group": "P6/mmm", "property": "magnetic ground state among collinear orders", "method": {"name": "r²SCAN", "program": "dft", "known_error": "On compounds whose moments are Eu's in our tests, it told rightly whether a magnet has a net moment or is an antiferromagnet in 40 of 65, gave a net moment to 25 of the 51 antiferromagnets, and gave moments to all 6 that have no magnetic order. Its competing phases and elements may have used one too. Put on one zero, their energies agreed within 0.13 meV per atom in nine of ten, but about one magnetic run in fifty ended in another state."}, "notes": ["The moments are spins alone, and a site's is that within a sphere whose radius is about 0.4 of its atom's shortest bond.", "r²SCAN puts Eu's filled 4f levels too high, which narrows the gap of a compound of divalent Eu or closes it, and its volume can be 5% too small.", "r²SCAN can choose the wrong magnetic order in a metal."], "caution": "Some of these results are doubtful; see the notes after them.", "structure": {"cell": {"a": 4.271, "c": 4.512}, "sites": [["Eu", "1a", 0, 0, 0], ["Ga", "2d", "1/3", "2/3", 0.5]], "relaxed_in": "r²SCAN", "starting_structure": "a calculated one from the Materials Project"}, "values": {"magnetic_order": "antiferromagnetic", "kind_of_order_is_decided_in_this_method": true, "net_moment_μB_per_formula_unit": 0.0, "site_moments_μB": {"Eu": [6.82, -6.82]}, "list_of_orders": [{"order": "the ground state's order (spins opposed in 2/3 of the Eu–Eu pairs at 4.26 Å, none at 4.53 Å and 1/3 at 7.39 Å)", "energy_meV_per_magnetic_atom": -5.0}, {"order": "spins opposed in 2/3 of the Eu–Eu pairs at 4.26 Å, none at 4.53 Å and 2/3 at 7.39 Å", "energy_meV_per_magnetic_atom": -0.6}, {"order": "parallel spins", "energy_meV_per_magnetic_atom": 0}, {"order": "spins opposed in 2/3 of the Eu–Eu pairs at 4.26 Å, all at 4.53 Å and 1/3 at 7.39 Å", "energy_meV_per_magnetic_atom": 9.3}]}, "ground_state": {"method": "r²SCAN", "program": "dft", "energy_above_hull_meV_per_atom": 0}, "notes_on_the_results": {"notes": ["By their coarse meshes of k-points, the list's energies can be several meV off.", "Spins are opposed in 2/3 of the Eu–Eu pairs at 4.27 Å and in none at 4.51 Å. The spins form (110) layers 2.1 Å apart, two up and two down.", "This is the lowest state found from six collinear starts. The list's distances and energies, per Eu, are from rougher runs with fewer k-points, on the structure relaxed from parallel spins. With the two compared states relaxed and with the full k-points, this state lies 5.2 meV per Eu below parallel spins. The list leaves out further states, from +9.6 up."]}}